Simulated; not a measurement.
{"formula": "KNa2AgCl4", "space_group": "Cmcm", "property": "refractive index and optical absorption", "method": {"name": "r²SCAN+rVV10 by independent particles, moved to HSE06's gap, without excitons, local fields, phonons or spin–orbit coupling", "program": "dft", "known_error": "In our tests on 54 crystals with direct gaps over 1.2 eV, it missed the refractive index measured below the gap by 3% on average, while Abbe numbers were about a quarter too high, and absorption near the edge was often only half the measured."}, "notes": ["The onsets rest on HSE06's gap, which is too narrow in such halides, and leave out excitons, which lower a real edge and so take back part of that error. In our tests on five, that gap lay from 1.5 eV under the measured edge of absorption to 0.3 above it.", "The remaining notes are on the crystal's structure and ground state.", "r²SCAN+rVV10 puts Cu's and Ag's filled d levels too high, so such a compound's gap is typically 1 to 2 eV too narrow, and can close."], "values": {"refractive_index_at_long_wavelengths": 1.66, "electronic_permittivity": 2.74, "refractive_index_at_589_nm": 1.68, "refractive_index_at_589_nm_by_polarisation": {"along a": 1.68, "along b": 1.69, "along c": 1.67}, "birefringence_at_long_wavelengths": 0.015, "birefringence_at_589_nm": 0.016, "abbe_number": 41, "onset_of_direct_absorption_at_1_per_μm_eV": 4.74, "onset_above_band_gap_eV": 0.07, "onset_of_direct_absorption_at_10_per_μm_eV": 7.11, "direct_absorption_at_589_nm_per_μm": 0, "efficiency_of_an_ideal_solar_cell_0.5_μm_thick_by_direct_absorption_percent": 0.0}, "structure": {"cell": {"a": 4.102, "b": 13.793, "c": 13.88}, "sites": [["K", "4c", 0, 0.1339, 0.25], ["Na", "8f", 0, 0.3753, 0.0487], ["Ag", "4c", 0, 0.8616, 0.25], ["Cl", "4a", 0, 0, 0], ["Cl", "4c", 0, 0.4686, 0.25], ["Cl", "8f", 0, 0.2593, 0.6116]], "relaxed_in": "r²SCAN+rVV10", "starting_structure": "a calculated one from the Alexandria database"}, "ground_state": {"method": "r²SCAN+rVV10", "program": "dft", "energy_above_hull_meV_per_atom": 47, "magnetic_order": "none"}, "notes_on_the_results": {"notes": ["Every transition is moved up by 0.98 eV, which makes the least direct gap 4.67 eV, as in HSE06. That is also its band gap.", "The transition across r²SCAN+rVV10's least direct gap, at Γ, is weak: its Kane energy 2|p|²/m is 0.87 eV, as a mean over polarisations (2.6 along a, 0.00 along b and 0.00 along c). The first transition at that point whose mean Kane energy is 1 eV or more lies 2.86 eV higher.", "Some polarisation reaches 1 per μm at 4.69 eV, and at 5.03 eV all of them do, a spread of 0.34 eV. By axis, it is first reached at 4.69 eV along a, 5.03 eV along b and 4.76 eV along c.", "Up to 12 eV, the mean ε₂, smoothed by 0.1 eV, has a peak of 3.7 at 10.3 eV."]}, "run_times": {"this_property": ["HSE06 single point with band energies (16 atoms, 12 k-points, bands at 3 k-points): 18 s on 16 vCPUs (Intel Xeon).", "r²SCAN+rVV10 single point with independent-particle optics (16 atoms, 48 k-points, 24-point k-mesh for the optics, 146 bands, k·p interpolation between the k-points): 3.0 min on 4 vCPUs (Intel Xeon).", "r²SCAN+rVV10 single point with independent-particle optics (16 atoms, 48 k-points, 1 k-point for the optics, 37 empty bands): 72 s on 4 vCPUs (Intel Xeon).", "Together these used 21 vCPU-minutes."]}}